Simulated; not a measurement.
{"title": "The resistivity that dilute Ru adds to Rh", "method": "Plane-wave PAW DFT in our DFT code, at 570 eV with a Fermi–Dirac smearing of 0.1 eV. In a small cell of 64 sites, r²SCAN relaxed each defect from one or more shaken starts with no symmetry, and the lowest end was searched for lower electronic and magnetic states in each functional but LAK, which is run without spin, and only where r²SCAN finds no moment. A moment that gains under 0.01 eV is dropped. That form, and up to two within 0.2 eV of it, were then relaxed with their symmetry held in a large cell of 216 sites at the crystal's own lattice, which chose between them. The resistivity is that of a lone defect in the infinite metal, to all orders in the large cell's self-consistent potential (on 4×4×4 k-points), and is averaged over its equivalent sites and orientations. One at.% is one defect for each 100 of the crystal's atoms. PBEsol, RPBE and LAK take the same structure, scaled to their own volume of the crystal. It's the cold, dilute limit, with no phonons, clusters or Kondo effect, and with no spin–orbit coupling unless that is named.", "our tests": "In our r²SCAN tests on about ten symmetric defects in six good metals, a denser mesh or a smearing of 0.04 eV changed the resistivity by at most 2%, and a cell of half the size by at most 4% (or 5% for one very weak scatterer). On 28 impurities' places, about twice as many fresh starts of the same kinds found nothing lower by more than about 0.01 eV, but other kinds of start often did. The functionals' spread is no bound on the error. Where H, B, C, N, O, F, P, S, Cl or Ar stands for a host atom, it was also searched from farther off that site. That found a lower form or pair at about one site in five, as their records say. Other guests had that search only in a few roomy hosts. About 600 of the searched sites also had a wider search in VASP, which led to a still lower form or pair at about 4% of them, so some of the rest probably have one too.", "lab check": "This method passed its lab check on elemental metals. The main method differed from the measured residual resistivities of 67 solutes and vacancies, in 12 elemental metals, by 30% on average, where our limit for passing is 35%. The 6 vacancies were off by a factor of 1.6 on average (5 too high), and the 12 solutes in cobalt by a factor of 1.6 on average (11 too low). The worst was a magnetic solute, too low by a factor of 4.9 in r²SCAN, but within a quarter in three other functionals. The main method differed from 6 less certain values, among them Ru's only two, by a factor of 2.3 on average. We found no measurement for Rh, Ir or a compound.", "host": {"formula": "Rh", "structure": "fcc", "space group": "Fm-3m (225)", "a, b and c in r²SCAN, Å": [3.802, 3.802, 3.802]}, "defects": [{"defect": "Ru on the Rh site", "the added resistivity in the dilute limit, in µΩ·cm per at.%, as a mean over directions": {"r²SCAN": 0.478, "PBEsol": 0.442, "RPBE": 0.466, "LAK": 0.542}, "the methods' range, as % of their mean": 21, "that resistivity from the small cell, in r²SCAN": {"relaxed": 0.459, "with the host's atoms left on their sites": 0.391}, "the relaxed defect, in r²SCAN": {"nearest atoms' distances from it, Å (and those of their sites in the perfect crystal)": ["12 Rh at 2.67 (2.69)"], "largest move of a host atom, Å": 0.01, "swelling of the crystal at a fixed number of sites, Å³, from the stress": -0.3, "Bader charge, e": 0.25}, "search": {"starts": 1}}], "series": ["The resistivity of Ru in place of an atom in conductors for wiring", "The resistivity of foreign atoms on the Rh site of Rh"], "structures, in r²SCAN": {"crystal": {"primitive vectors, Å": [[0.0, 1.9011, 1.9011], [1.9011, 0.0, 1.9011], [1.9011, 1.9011, 0.0]], "atoms, Å": ["Rh 0 0 0"], "supercell, in primitive vectors": [[6, 0, 0], [0, 6, 0], [0, 0, 6]]}, "Ru on the Rh site": {"place in the crystal, Å": [0.0, 0.0, 0.0], "nearest atoms, from there": ["Ru 0 0 0", "Rh 1.891 1.891 0", "Rh -1.891 -1.891 0", "Rh 1.891 0 1.891", "Rh 0 -1.891 1.891", "Rh -1.891 0 -1.891", "Rh 0 1.891 -1.891", "Rh 0 1.891 1.891", "Rh -1.891 0 1.891", "Rh -1.891 1.891 0", "Rh 0 -1.891 -1.891", "Rh 1.891 0 -1.891", "Rh 1.891 -1.891 0", "Rh 0 0 3.805", "Rh 0 3.805 0", "Rh -3.805 0 0", "Rh 3.805 0 0", "Rh 0 -3.805 0", "Rh 0 0 -3.805"]}}, "run_times": ["r²SCAN relaxation of the perfect crystal in our DFT code (1 atoms): 4 s on 8 vCPUs (AMD EPYC).", "r²SCAN relaxations from several starts, without symmetry, in our DFT code (64 atoms): 1,056 s on 16 vCPUs (AMD EPYC).", "r²SCAN search for lower electronic states in our DFT code (64 atoms): 609 s on 16 vCPUs (AMD EPYC).", "PBEsol stresses of the perfect crystal, for its volume, in our DFT code (1 atoms): 6 s on 8 vCPUs (AMD EPYC).", "PBEsol search for lower electronic states in our DFT code (64 atoms): 179 s on 16 vCPUs (AMD EPYC).", "RPBE stresses of the perfect crystal, for its volume, in our DFT code (1 atoms): 6 s on 8 vCPUs (AMD EPYC).", "RPBE search for lower electronic states in our DFT code (64 atoms): 229 s on 16 vCPUs (AMD EPYC).", "r²SCAN relaxation in our DFT code (216 atoms): 122 s on 16 vCPUs (AMD EPYC).", "r²SCAN residual resistivity in our DFT code, 3 runs (64 to 216 atoms): 59 to 451 s each on 16 vCPUs (AMD EPYC).", "PBEsol residual resistivity in our DFT code (216 atoms): 587 s on 16 vCPUs (AMD EPYC).", "RPBE residual resistivity in our DFT code (216 atoms): 488 s on 16 vCPUs (AMD EPYC).", "LAK stresses of the perfect crystal, for its volume, in our DFT code (1 atoms): 7 s on 8 vCPUs (AMD EPYC).", "LAK residual resistivity in our DFT code (216 atoms): 502 s on 16 vCPUs (AMD EPYC).", "r²SCAN single point on the perfect supercell in our DFT code, 2 runs (64 to 216 atoms): 8 to 53 s each on 16 vCPUs (AMD EPYC).", "PBEsol single point on the perfect supercell in our DFT code (216 atoms): 42 s on 16 vCPUs (AMD EPYC).", "RPBE single point on the perfect supercell in our DFT code (216 atoms): 40 s on 16 vCPUs (AMD EPYC).", "r²SCAN stresses of the perfect crystal, for its volume, in our DFT code (1 atoms): 9 s on 8 vCPUs (AMD EPYC)."]}